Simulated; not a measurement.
{"property": "adsorption energy", "adsorbate": "HNMe2", "adsorbate_name": "dimethylamine", "adsorbate_formula": "C2H7N", "surface": "bare ZrN(100)", "series": ["Adsorption of HNMe2 on the bare (100) faces of cubic nitrides and carbides, changing the compound"], "definition": "The energy of the slab with one adsorbate, less those of the relaxed clean slab and the free adsorbate, so that a negative one means binding. It has no zero-point, thermal or spin–orbit term.", "method": "Plane-wave PAW DFT, with a dipole correction and Gaussian smearing of 0.2 eV, extrapolated to none. r²SCAN+rVV10 relaxed the slabs at a cutoff of 570 eV with a shifted 2×2 mesh, and their energies are single points with a Γ-centred 3×3 mesh. rev-vdW-DF2 and vdW-DF2 each relaxed the lowest structure and its references again, with no search of its own (so a looser form may be lower in it) and with the slab scaled to its own lattice, at 510 eV (570 for vdW-DF2). The free adsorbate is in a box, at Γ with 0.01 eV of smearing, relaxed from a conformer that the learned potential OrbMol chose. The DFT code's cutoffs are the middle of a smooth edge, and its single points have its search for lower electronic states. The slab's runs have no spin.", "slab": "The slab was cut from the bulk crystal, with 4 atomic layers. The lowest 2 are held at the bulk's places. Its cell has 52 Zr and 52 N, and one adsorbate on one side, which is 0.73 per nm².", "search": "The learned potential PET-MAD with D3 and another learned potential proposed poses from 240 starts and 48 further moves. DFT took a few steps in 10 trials, and went on to relax 4. The search was for the whole molecule, and didn't look for its reactions, whose products may lie much lower. Starts were put in contact, so a barrier may lie between the gas and a structure here.", "known_errors": "Against 5 measured energies of small molecules on RuO₂, IrO₂ and TiN, r²SCAN+rVV10 failed our check. It missed them by 0.47 eV on average (41% of their mean), mostly binding too strongly. The other methods' errors in the energies were 31% in rev-vdW-DF2, 17% in vdW-DF2 and 36% in RPBE. Against the RPA on its own structures, on Cu, Ru, Mo and TiN, r²SCAN+rVV10 bound molecules more strongly by 0.42 eV on average (44%, in 38 cases), and atoms and radicals by 0.45 eV (12%, in 17). rev-vdW-DF2 did so by 21% and 13%. In 70 random cases, two searches that were at least as thorough as this one differed by over 0.05 eV in five (by up to 1.2 eV, or about 50%), and in a sixth only one of them found a minimum with the molecule whole. So a lower structure is missed in a few per cent or more. In 25 cases, 1.3 to 2 times the area moved the energy by 0.02 eV on average (1%), and 0.19 at most. On ten metallic faces two more held layers moved CO's and O's energies by 0.06 eV on average (2%), and by 0.13 at most.", "adsorption_energy_eV": {"r²SCAN+rVV10": -1.23, "rev-vdW-DF2": -1.11, "vdW-DF2": -1.05}, "agreement": "The 3 functionals agree on the sign. They span 0.18 eV, or 15% of r²SCAN+rVV10's value.", "log10_of_the_desorption_rate_per_s": {"about": "Only an estimate, which takes the binding energy for the barrier. Its prefactor of 1e16 per second is assumed, and could be off by two or three powers of ten. Each 0.1 eV of error in the energy is about another, and r²SCAN+rVV10 mostly binds too strongly, so the true rate is probably higher, and may lie outside the range. A reaction may come first.", "150 °C": {"r²SCAN+rVV10": 1, "range_over_the_functionals": [1, 3]}, "300 °C": {"r²SCAN+rVV10": 5, "range_over_the_functionals": [5, 7]}}, "in_r²SCAN+rVV10": {"geometry": {"about": "A bond here is a distance within 0.4 Å of the sum of two covalent radii, or 0.3 Å with H.", "binding": "Its N is bonded to 1 Zr of the surface.", "bonds_to_the_surface": {"adsorbate N (which had bonds to 2 C and 1 H) to surface Zr (which had 5 N among its neighbours)": {"ang": [2.48], "bond_index_ICOBI": [0.29]}}, "height_of_its_lowest_N_over_the_outermost_N_and_Zr_ang": 2.49, "its_most_changed_bonds_free_and_adsorbed_ang": {"C–N": [[1.452, 1.469], [1.452, 1.469]]}, "angles_free_and_adsorbed_deg": {"at its bonded N": [[109.4, 109.4, 112.1], [108.5, 108.5, 110.4]]}, "largest_move_in_the_slab_but_for_H_ang": {"Zr": 0.08}, "shortest_distance_to_its_periodic_images_ang": 7.64}, "parts_of_the_energy_eV": {"straining_the_slab": 0.05, "straining_the_adsorbate": 0.02, "joining_the_two_in_those_shapes": -1.3}, "rVV10's_term_within_the_whole_eV": -0.32, "bader_charges_e": {"net_on_the_adsorbate's_atoms": -0.05, "at_its_closest_bonds_before_and_after": {"adsorbate N (which had bonds to 2 C and 1 H)": [-1.03, -1.1], "surface Zr (which had 5 N among its neighbours)": [1.99, 2.08]}}, "dipole_of_the_free_adsorbate_debye": 0.97, "work_function_clean_and_covered_eV": [2.29, 1.98], "d_band_centre_of_the_clean_site_from_the_fermi_level_eV": {"Zr": 1.4}, "other_relaxed_structures": [{"binding": "Its H is near enough to the surface's Zr for a long or partial bond. It donates 1 hydrogen bond.", "closest_bonds": ["adsorbate H (which had bonds to 1 C) to surface Zr (which had 5 N among its neighbours), 2.55 Å"], "energy_from_the_same_zero_eV": -0.58}], "structure": {"about": "In Å, from the slab's nearest atom, with z along the outward normal.", "cell_ang": [[11.67, 0.0, 0.0], [0.0, 11.67, 0.0], [0.0, 0.0, 28.0]], "adsorbate": ["C -0.27 -1.29 3.11", "N 0.02 0.01 2.48", "C -0.79 1.07 3.10", "H 0.37 -2.05 2.67", "H -0.14 -1.26 4.19", "H -1.31 -1.55 2.89", "H 1.00 0.23 2.62", "H -0.52 2.03 2.66", "H -0.66 1.10 4.19", "H -1.84 0.87 2.88"], "nearest_atoms_of_the_slab": ["Zr 0.00 0.00 0.00", "N -0.44 2.25 0.05", "N 0.46 -2.25 0.05", "N 2.26 0.45 0.07", "N -2.24 -0.45 0.06", "Zr -2.69 1.80 -0.08", "Zr -1.79 -2.70 -0.08", "Zr 2.71 -1.80 -0.08", "Zr 1.81 2.70 -0.08", "Zr -0.89 4.50 -0.08", "Zr 0.91 -4.49 -0.08"]}}, "as_the_other_functionals_relaxed_it": {"rev-vdW-DF2": {"lattice_longer_by_percent": 0.0, "bond_from_its_N_to_Zr_ang": 2.49}, "vdW-DF2": {"lattice_longer_by_percent": 2.4, "bond_from_its_N_to_Zr_ang": 2.56}}, "orbital_levels_from_the_vacuum_eV": {"about": "An empty level within 1.2 eV of the vacuum is left out.", "r²SCAN+rVV10": {"free_adsorbate": {"highest_filled": -5.28}}}, "runs_below": "They are those on the slab with its adsorbate, and any that ran out of memory. The references' had like inputs, and are left out with their warnings. The first steps were stopped after six on purpose, which the DFT code can call a failure.", "run_times": ["relaxations with a learned potential, and not DFT (114 atoms): 12 s on one shared H100.", "search for poses with the learned potential PET-MAD-S 1.6.0 and D3 (114 atoms): 653 s on 16 vCPUs (Intel Xeon).", "r²SCAN+rVV10 first steps from several poses in the DFT code, 3 runs (114 atoms): 1,124 to 1,798 s each on 8 vCPUs (AMD EPYC, Intel Xeon).", "r²SCAN+rVV10 relaxation, 2 runs (114 atoms): 1,126 to 1,934 s each on 8 vCPUs (AMD EPYC, Intel Xeon).", "r²SCAN+rVV10 single point, 2 runs (114 atoms): 296 to 1,370 s each on 16 vCPUs (AMD EPYC, Intel Xeon).", "rev-vdW-DF2 relaxation (114 atoms): 364 s on 8 vCPUs (AMD EPYC).", "rev-vdW-DF2 single point (114 atoms): 137 s on 16 vCPUs (Intel Xeon).", "vdW-DF2 relaxation (114 atoms): 262 s on 8 vCPUs (AMD EPYC).", "vdW-DF2 single point (114 atoms): 174 s on 16 vCPUs (Intel Xeon)."]}